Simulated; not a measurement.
{"formula": "Ba6AgP2", "space_group": "P-31m", "property": "magnetic moments under pressure", "method": {"name": "r²SCAN+rVV10, from cells of slightly less and more volume with the shape and atoms relaxed, at 0 K", "program": "dft", "known_error": "In our tests of r²SCAN on three strongly magnetic metals, the net moment's fall with pressure was within 12% of the measured one in two of them, but three times too small in YFe₂, and in 29 crystals whose d ln m/d ln V was 1 or more, another meta-GGA found no magnetic order in half, and typically differed by a factor of two in the rest."}, "notes": ["The remaining notes are on the crystal's structure and ground state.", "r²SCAN+rVV10 can give a metal moments that are too large, or that the real one lacks, and can choose the wrong order."], "caution": "The crystal's structure or ground state is in some doubt; see the notes after the results.", "values": {"log_moment_slope_with_log_volume": -0.74, "hydrostatic_bulk_modulus_GPa": 18.5}, "structure": {"cell": {"a": 7.964, "c": 7.813}, "sites": [["Ba", "6k", 0.3486, 0, 0.2662], ["Ag", "1a", 0, 0, 0], ["P", "2d", "1/3", "2/3", 0.5]], "relaxed_in": "r²SCAN+rVV10", "starting_structure": "a calculated one from the Alexandria database"}, "ground_state": {"method": "r²SCAN+rVV10", "program": "dft", "energy_above_hull_meV_per_atom": 64, "magnetic_order": "ferromagnetic", "kind_of_order_is_decided_in_this_method": false}, "notes_on_the_results": {"notes": ["With 2% less and more volume (steps of 0.02 in ln V), and the shape and atoms relaxed, in the same magnetic order, the pressure changes by +0.39 and −0.35 GPa, which is a bulk modulus of 18.5 GPa. Each 1% of volume changes a by 0.34% and c by 0.33%.", "The integral of the spin density's size, which is 0.24 μB per atom, changes by +1.35% when squeezed and by −1.59% when stretched, so d ln m/d ln V is −0.74. The net moment changes by +0.022 and −0.027 μB per formula unit.", "The remaining notes are on the crystal's structure and ground state.", "The magnetic order is undecided, since no order with opposed spins was tried."]}, "run_times": {"this_property": ["r²SCAN+rVV10 relaxation in a fixed cell, 5 runs (9 atoms, 7×7×7 k-mesh, spin-polarised): from 29 s (1 step) to 75 s (4 steps) on 16 vCPUs (AMD EPYC), summing to 3.8 min."]}}